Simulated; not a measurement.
{"material": "amorphous Hf₅₁Al₃₄La₁₅ oxide", "nominal_atomic_percent": {"Al": 12.34, "Hf": 18.51, "La": 5.44, "O": 63.7}, "how_its_cells_were_made": "The learned potential PET-MAD-S 1.6 cooled 6 melts of about 101 atoms (starting temperature 4200 to 4500 K) at 92 to 98 K/ps, with its pressure corrected to DFT's, to 45% of their starting temperature, and then to 300 K in a few ps. VASP, in r²SCAN+rVV10 without spin, then relaxed each glass's atoms and volume at 0 K. Springs kept the hot anions from pairing. So fast a quench leaves more disorder than a real glass has, and the composition may really crystallise or unmix.", "cell": "Number 6 of 6. One cell's values scatter about the glass's.", "atoms_in_the_cell": {"Al": 13, "Hf": 19, "La": 5, "O": 65}, "structure": {"method": "A learned potential's quench, last relaxed in r²SCAN+rVV10 by our DFT code.", "cubic_cell_side_angstrom": 10.8, "positions_angstrom": {"Al": [[9.05, 10.54, 10.37], [0.3, 6.61, 2.32], [2.01, 8.31, 3.69], [5.8, 4.74, 2.94], [6.8, 4.88, 8.74], [3.63, 2.8, 1.83], [9.14, 7.43, 0.1], [5.8, 5.69, 5.95], [4.25, 5.78, 9.39], [9.33, 7.45, 5.99], [6.9, 9.72, 2.62], [9.15, 8.2, 3.04], [4.77, 2.72, 9.53]], "Hf": [[9.6, 1.25, 2.84], [1.95, 3.63, 9.79], [10.34, 1.98, 8.97], [6.29, 7.1, 1.18], [1.6, 4.14, 3.6], [8.74, 4.98, 3.29], [8.02, 10.63, 5.37], [4.75, 9.23, 5.61], [5.35, 1.32, 3.67], [6.72, 0.52, 8.45], [3.56, 9.0, 8.91], [7.31, 3.01, 5.67], [2.04, 0.78, 3.86], [6.91, 8.13, 8.26], [10.7, 2.51, 5.82], [9.8, 5.41, 8.08], [3.15, 6.46, 1.54], [4.86, 10.74, 0.66], [1.33, 6.81, 9.6]], "La": [[0.76, 10.05, 6.82], [3.49, 2.75, 6.53], [1.09, 9.71, 0.73], [7.63, 2.85, 0.49], [2.36, 6.26, 6.27]], "O": [[3.97, 0.19, 4.67], [0.14, 3.25, 10.45], [5.88, 4.03, 9.99], [6.34, 0.53, 2.05], [9.38, 6.72, 1.72], [6.25, 9.96, 4.31], [0.46, 2.49, 3.69], [6.68, 4.94, 4.46], [1.62, 2.32, 8.38], [1.42, 4.13, 5.6], [6.69, 4.47, 7.02], [3.08, 2.64, 3.67], [9.56, 9.07, 0.48], [3.36, 8.0, 4.91], [3.78, 4.12, 8.61], [8.4, 4.67, 9.34], [1.47, 8.73, 9.08], [1.89, 6.38, 3.43], [9.72, 0.93, 4.88], [5.33, 3.14, 2.36], [7.46, 7.35, 10.36], [7.41, 1.54, 4.16], [0.66, 0.44, 2.36], [8.03, 9.74, 9.09], [4.88, 6.16, 2.55], [8.32, 6.85, 7.37], [10.69, 0.19, 9.81], [9.03, 6.88, 4.36], [9.3, 9.19, 6.02], [1.65, 1.35, 5.75], [10.12, 6.77, 9.62], [1.51, 9.76, 4.6], [8.86, 0.8, 1.02], [2.75, 4.38, 1.91], [1.04, 5.16, 8.49], [0.01, 6.81, 6.67], [3.48, 2.63, 0.02], [7.61, 1.37, 6.78], [7.16, 5.2, 1.87], [7.41, 8.0, 2.6], [5.82, 1.28, 10.32], [6.56, 9.83, 6.9], [3.23, 7.0, 8.46], [9.07, 3.82, 5.0], [4.56, 6.98, 0.07], [9.93, 3.5, 7.46], [5.49, 9.43, 9.21], [10.71, 4.97, 2.86], [2.84, 8.46, 2.12], [8.82, 3.12, 2.43], [5.68, 9.07, 1.35], [8.34, 1.48, 9.37], [3.73, 0.93, 2.07], [5.78, 7.46, 6.27], [5.41, 2.61, 5.21], [4.17, 5.06, 5.79], [5.81, 6.34, 8.65], [8.65, 10.0, 3.3], [0.18, 8.24, 3.02], [5.07, 1.76, 8.04], [2.74, 5.5, 10.46], [10.34, 1.01, 7.22], [3.2, 10.23, 10.45], [1.15, 7.0, 0.8], [3.45, 9.74, 7.13]]}}, "density": {"method": "The volume that VASP's r²SCAN+rVV10 gave after the learned potential's quench.", "known_error": "It was 4% from the measured density (root mean square) in 45 oxide glasses and dense films.", "g_per_cm3": 7.22}, "thermal_conductivity": {"method": "Calculated by the harmonic theory of Allen and Feldman, in r²SCAN+rVV10 without spin, by our plane-wave PAW DFT code. That relaxed the cell's atoms again at its volume, to 0.003 eV/Å, and found its force constants by perturbation theory, at 500 eV and Γ. They were interpolated to 4×4×4 wavevectors, with the long-ranged forces of the Born charges. A mode's diffusivity sums its couplings to the others by the heat flux, and we gave that sum's delta function a Gaussian's standard deviation of 1.2 meV, which is four spacings of the lower half of the modes. The modes have Bose–Einstein statistics, and the structure is frozen at every temperature. Anharmonicity, the long free paths of sound waves, any electrons' heat and a film's interfaces are left out.", "known_error": "It usually reads low, and it failed its check on films. For about 55 bulk oxide glasses at room temperature, it gave a median 0.8 of the measured value, and 0.65 to 1.1 for eight in ten. About a quarter of those were measured as diffusivities, which we multiplied by our own heat capacities. For 19 oxide and nitride films the median was 0.8 too, but that range was 0.5 to 1.6, and it predicted the changes between one laboratory's films no better than assuming none. In–Zn and In–Ga–Zn oxides read 0.45 to 0.75, and no oxide of Hf or Zr could be checked. Other temperatures are nearly unchecked, and the cold values can be much lower still, as Si₃N₄'s was at 100 K.", "at_300_k_w_per_m_k": 0.789, "along_x_y_and_z_at_300_k_w_per_m_k": [0.796, 0.792, 0.78], "by_temperature_w_per_m_k": {"100 K": 0.362, "150 K": 0.514, "200 K": 0.634, "250 K": 0.724, "300 K": 0.789, "400 K": 0.873, "500 K": 0.921, "600 K": 0.95}}, "dielectric_response": {"method": "Perturbation theory in r²SCAN+rVV10 by our DFT code, on a shifted 2×2×2 mesh, with the ions' part from the harmonic modes at Γ. One soft mode can dominate that part in a cell.", "known_error": "These weren't themselves checked against measurements. In 356 oxide cells both constants were a median 2% above those of a method in VASP, whose static constant erred by about 25% against measured oxides. That one was 1.6 to 1.8 times too high for five of nine films with much La or Zr, and only 0.4 to 0.6 of the four highest measured constants, those of Nb₂O₅, SrTa₂O₆, LaLuO₃ and a bismuth borate.", "electronic_dielectric_constant": 3.86, "static_dielectric_constant": 16.7, "mean_born_charges_e": {"Al": 2.91, "Hf": 4.77, "La": 4.2, "O": -2.3}}, "run_times": ["r²SCAN+rVV10 relaxation, perturbation theory with a field and Allen–Feldman sums in our DFT code (102 atoms): 819 s on 16 vCPUs (AMD EPYC)."]}